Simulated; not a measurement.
{"formula": "Ni2AsS2", "space_group": "P6_3/mmc", "property": "band gap", "method": {"name": "HSE06, without phonons or spin–orbit coupling", "program": "dft", "known_error": "In our tests HSE06 closed several narrow gaps, of up to 0.3 eV, and an optical one of 0.75 eV. A zero can also be false where the real crystal has a lower symmetry."}, "notes": ["The calculation keeps the crystal's symmetry, so it could miss a gap that needs orbitals or charges to order, or atoms to pair."], "structure": {"cell": {"a": 3.5, "c": 14.255}, "sites": [["Ni", "4e", 0, 0, 0.1593], ["As", "2c", "1/3", "2/3", 0.25], ["S", "4f", "1/3", "2/3", 0.5895]], "relaxed_in": "r²SCAN+rVV10", "starting_structure": "a calculated one from the Alexandria database"}, "values": {"band_gap_eV": 0.0}, "ground_state": {"method": "r²SCAN+rVV10", "program": "dft", "energy_above_hull_meV_per_atom": 108, "band_gap_eV": 0.0, "magnetic_order": "none"}, "run_times": {"this_property": ["HSE06 single point with band energies (10 atoms, 128 k-points, bands at 3 k-points): 24 s on 16 vCPUs (AMD EPYC).", "HSE06 single point (10 atoms, 128 k-points): 17 s on 16 vCPUs (AMD EPYC).", "Together these used 11 vCPU-minutes."]}}